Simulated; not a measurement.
{"formula": "PaZr4S8", "space_group": "R-3m", "property": "Bader charges", "method": {"name": "r²SCAN, with Bader's analysis of the density", "program": "our DFT code", "known_error": "In our tests on over 100 crystals, our DFT code's and VASP's mean charges of an element differed by 0.01 e in the median, and by about 0.3 e at most, in perchlorates, where our DFT code's match a calculation with all the electrons."}, "notes": ["Sites are numbered by element in the order of the structure's list, and are given only where an element's atoms differ by 0.05 e or more.", "A Bader charge is not an oxidation state: in a salt it's usually smaller, and in an alloy it also counts how the atoms share the space.", "Our own script averages the atoms' charges, and gives any maximum of the density on a bond between two like atoms of a non-metal or metalloid to those atoms.", "Electrons between the atoms, as in an electride, count as an atom's unless the density has a maximum there.", "The values leave out spin–orbit coupling.", "The remaining notes are on the crystal's structure and ground state.", "Few compounds of Pa have been made, so a missing competing phase is likelier than usual.", "A partly filled 5f shell has several states in r²SCAN, and a calculation can end in one that is up to 0.1 eV per atom above the lowest, with another gap and another ranking of the magnetic orders. In our tests, r²SCAN's volumes for metals with moments on uranium, plutonium or americium ran from 6% too small to 15% too large.", "The ground state's moments on protactinium are the spins alone, without the orbital moments that spin–orbit coupling brings. The real moments on protactinium, and their order, may be quite different, and in many such metals they vanish.", "DFT can miss strong correlation in the 5f bands of protactinium, so the real states at the Fermi level may be quite different.", "r²SCAN can give a metal moments that are too large, or that the real one lacks, and can choose the wrong order."], "values": {"mean_charges_e": {"Pa": 2.13, "Zr": 1.96, "S": -1.24}, "charges_of_unlike_sites_e": {"S1": -1.16, "S2": -1.27}, "mean_basin_volumes_Å3": {"Pa": 19.4, "Zr": 13.1, "S": 27.2}}, "structure": {"cell": {"a": 7.311, "c": 18.777}, "sites": [["Pa", "3a", 0, 0, 0], ["Zr", "3b", 0, 0, 0.5], ["Zr", "9d", 0.5, 0, 0.5], ["S", "6c", 0, 0, 0.2437], ["S", "18h", 0.1633, 0.8367, 0.5818]], "relaxed_in": "r²SCAN", "starting_structure": "a calculated one from the Alexandria database"}, "ground_state": {"method": "r²SCAN", "program": "our DFT code", "energy_above_hull_meV_per_atom": 0, "magnetic_order": "ferromagnetic"}, "run_times": {"this_property": ["Our DFT code, r²SCAN single point with Bader charges (13 atoms, 7×7×7 k-mesh, spin-polarised): 36 s on 16 vCPUs (Intel Xeon)."]}}